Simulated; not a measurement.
{"formula": "VMnFeGe", "space_group": "F-43m", "property": "relaxed structure and formation energy", "method": {"name": "r²SCAN", "program": "dft", "known_error": "On alloys and other crystals with few anions or none in our tests, it missed measured formation enthalpies by 0.05 eV per atom and volumes by 1.5% on average. Its competing phases and elements may have used any of our builds. Put on one zero, their energies agreed within 0.13 meV per atom in nine of ten, but about one magnetic run in fifty ended in another state."}, "notes": ["A learned potential took the relaxation's first steps, and DFT finished it. No distortion of lower symmetry was looked for, except any that an order of spins or orbitals brings, so the crystal may be unstable against one.", "The hull is built from a list of measured and predicted phases of these elements, in the same method. Most of those were relaxed by a learned potential and then loosely by DFT, which in a few left the potential's cell as it was.", "In our tests the cohesive energies of 22 transition metals missed by 0.4 eV per atom on average, and a compound carries its elements' errors in proportion.", "Our list of phases has no other structure of this formula, so none was compared.", "r²SCAN puts the magnetic metals Cr, Fe and Co too low in energy beside many of their compounds, so one that has been made can seem unstable, most of all where that element is among its competing phases. In our tests, the formation energies of CoSb, Co₂P, Zr₂Co, HfCo₂, FeGe, FeSi and Cr₃Si lay about 0.1 to 0.2 eV per atom above measured ones, but those of Pt's alloys with Cr or Fe (CrPt₃, FePt, FePt₃ and Fe₃Pt) lay about as far below."], "caution": "Some of these results are doubtful; see the notes after them.", "values": {"formation_energy_eV_per_atom": -0.135, "energy_above_hull_meV_per_atom": 99, "cohesive_energy_eV_per_atom": 4.25, "band_gap_eV": 0.0, "states_at_fermi_level_per_eV_per_atom": 0.07, "unenhanced_sommerfeld_coefficient_mJ_per_K2_per_mol_of_atoms": 0.16, "density_g_per_cm3": 8.52, "volume_Å3_per_atom": 11.42, "magnetic_order": "none", "dimensions_of_bonding": 3, "is_polar": false, "nearest_neighbours_Å": {"Mn–Ge": 2.46, "V–Fe": 2.46, "V–Mn": 2.46}, "neighbours": {"V": "4 Fe at 2.46 Å, 4 Mn at 2.46 Å and 6 Ge at 2.84 Å", "Mn": "4 V at 2.46 Å, 4 Ge at 2.46 Å and 6 Fe at 2.84 Å", "Fe": "4 V at 2.46 Å, 4 Ge at 2.46 Å and 6 Mn at 2.84 Å", "Ge": "4 Mn at 2.46 Å, 4 Fe at 2.46 Å and 6 V at 2.84 Å"}, "lowest_mixture_of_other_formulas": [{"formula": "V5Ge3", "space_group": "I4/mcm", "share_of_atoms": 0.343, "formation_energy_eV_per_atom": -0.422, "structure_is_from": "the Materials Project"}, {"formula": "VFe7", "space_group": "I4/mmm", "share_of_atoms": 0.286, "formation_energy_eV_per_atom": -0.08, "structure_is_from": "our own calculations"}, {"formula": "Mn5Ge2", "space_group": "Ibam", "share_of_atoms": 0.2, "formation_energy_eV_per_atom": -0.169, "structure_is_from": "the Materials Project"}, {"formula": "Mn5Ge3", "space_group": "P6_3/mcm", "share_of_atoms": 0.171, "formation_energy_eV_per_atom": -0.193, "structure_is_from": "the Materials Project"}], "energy_above_that_mixture_meV_per_atom": 99}, "structure": {"cell": {"a": 5.674}, "sites": [["V", "4a", 0, 0, 0], ["Mn", "4c", 0.25, 0.25, 0.25], ["Fe", "4d", 0.75, 0.75, 0.75], ["Ge", "4b", 0.5, 0.5, 0.5]], "relaxed_in": "r²SCAN", "before_relaxation": {"source": "a calculated one from the Open Quantum Materials Database", "space_group": "F-43m", "cell": {"a": 5.713}, "sites": [["V", "4a", 0, 0, 0], ["Mn", "4c", 0.25, 0.25, 0.25], ["Fe", "4d", 0.75, 0.75, 0.75], ["Ge", "4b", 0.5, 0.5, 0.5]]}}, "notes_on_the_results": {"notes": ["The states at the Fermi level are averaged over about 0.1 eV. Its bands overlap so little that this average may be what gives it most of them, so they and the Sommerfeld coefficient are only rough.", "The formation energy is relative to bcc V, antiferromagnetic δ-Mn (lower in r²SCAN than its usual form), ferromagnetic bcc Fe and diamond Ge.", "This is the lowest state found from 17 collinear starts. With the two compared states relaxed and with the full k-points, this state lies 21 meV per V or Mn or Fe atom below the state that parallel spins led to. Some spins of a parallel start turned over by themselves, so there is no relaxed parallel state to compare with.", "It has no gap, as the valence and conduction bands overlap, by at least 0.16 eV.", "Its bands, in r²SCAN, touch or overlap only slightly, and that functional can close a real gap."]}, "run_times": {"relaxation_and_ground_state": ["The learned potential PET-OMat, first guess at the structure, which DFT may not use (4 atoms): 8 s on 4 vCPUs (Intel Xeon).", "r²SCAN single point, 2 runs (4 atoms, spin-polarised): 9 s (6×6×6 k-mesh) and 16 s (1,024 k-points, light settings) on 4 vCPUs (AMD EPYC).", "r²SCAN relaxation, 5 runs (4 atoms): from 10 s (9×9×9 k-mesh, spin-polarised, 2 steps) to 15 s (17×17×17 k-mesh, 3 steps) on 4 vCPUs (AMD EPYC), summing to 65 s.", "r²SCAN relaxation, 4 runs (spin-polarised): from 11 s (4 atoms, 16×16×16 k-mesh, 4 steps) to 31 s (8 atoms, 392 k-points, 11 steps) on 16 vCPUs (AMD EPYC), summing to 89 s.", "r²SCAN single point, 18 runs (light settings): from 6 s (4 atoms, 1,024 k-points) to 37 s (8 atoms, 512 k-points, spin-polarised) on 4 vCPUs (AMD EPYC), summing to 4.5 min.", "r²SCAN single point with band energies, 4 runs (4 atoms, 1,024 k-points): from 6 s (bands at 11 k-points) to 18 s (bands at 467 k-points) on 4 vCPUs (AMD EPYC), summing to 40 s.", "Together these used 51 vCPU-minutes."]}}